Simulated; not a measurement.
{"series": "Core levels after adsorption of Si(OEt)4 on monoclinic ZrO₂(-111)", "what_changes": "how the surface is ended", "about": "These values are gathered from the members' own records, and the series may have further members that aren't given here. A pair of members is compared in the methods that have both. The methods disagree on it if two put it in opposite orders, each by more than any stated margin, and it's otherwise too close to tell if one is within that margin. Signs are counted likewise. A percentage is null where the mean size is within the margin. Agreement between methods doesn't show that they're right.", "quantities": [{"quantity": "Si 2p3/2 binding energy from the clean face's vacuum level, in eV", "methods_and_checks": ["Plane-wave PAW DFT in VASP 6.6.1, as the difference of total energies with and without a core hole, corrected on a surface for the hole's periodic images. Each functional takes the same structure, which r²SCAN+rVV10 in our DFT code relaxed, mostly from a learned potential's proposal. Each element's binding energies are tied to one measured line, so the functionals' agreement on their size shows little, and it's their changes between members that test them. The runs have a frozen core, and on our test molecules r²SCAN's 2p shifts of Al, Si, P and S were on average 6 to 7% larger than all-electron PySCF's, by up to 0.6 eV, and some metals' were off by as large a share or more. A small shift whose initial- and final-state parts nearly cancel can be off by a larger one. A member with unlike atoms of an element gives the sort that its note names. Unless the quantity names an element, that atom can be of another element from one member to the next, as the one that binds comes first. Outside metals each face has its own zero, its vacuum level, so a change of binding energy between faces includes that of their potentials, and spectra wouldn't show it as it stands. Members can differ in their site and coverage, and their own records have the known errors."], "members": [{"member": "bare monoclinic ZrO₂(-111)", "note": "2p3/2 of Si in Si(OEt)4, bonded to 4 O, and to O of the surface; its sort is unchecked against measurements", "r²SCAN": 108.03, "HSE06": 108.1, "PBEsol": 107.79}, {"member": "hydroxylated monoclinic ZrO₂(-111), with 4.5 bridging OH per nm²", "note": "2p3/2 of Si in Si(OEt)4, bonded to 4 O, and to O of the surface; its sort is unchecked against measurements", "r²SCAN": 107.65, "HSE06": 107.73, "PBEsol": 107.41}], "agreement": {"margin": 0.1, "all methods": {"on_each_member's_sign": {"agree": 2, "disagree": 0}, "on_each_pair's_order": {"agree": 1, "disagree": 0}}, "HSE06 against r²SCAN": {"on_each_member's_sign": {"agree": 2, "disagree": 0}, "on_each_pair's_order": {"agree": 1, "disagree": 0}, "mean_difference": 0.075, "mean_absolute_difference_as_percent_of_the_mean_size": 0.1, "mean_absolute_difference_in_changes_between_members_as_percent_of_their_mean_size": 2.6}, "PBEsol against r²SCAN": {"on_each_member's_sign": {"agree": 2, "disagree": 0}, "on_each_pair's_order": {"agree": 1, "disagree": 0}, "mean_difference": -0.24, "mean_absolute_difference_as_percent_of_the_mean_size": 0.2, "mean_absolute_difference_in_changes_between_members_as_percent_of_their_mean_size": 0.0}}}, {"quantity": "shift from free Si(OEt)4's Si bonded to 4 O, in eV", "methods_and_checks": ["Plane-wave PAW DFT in VASP 6.6.1, as the difference of total energies with and without a core hole, corrected on a surface for the hole's periodic images. Each functional takes the same structure, which r²SCAN+rVV10 in our DFT code relaxed, mostly from a learned potential's proposal. Each element's binding energies are tied to one measured line, so the functionals' agreement on their size shows little, and it's their changes between members that test them. The runs have a frozen core, and on our test molecules r²SCAN's 2p shifts of Al, Si, P and S were on average 6 to 7% larger than all-electron PySCF's, by up to 0.6 eV, and some metals' were off by as large a share or more. A small shift whose initial- and final-state parts nearly cancel can be off by a larger one. A member with unlike atoms of an element gives the sort that its note names. Unless the quantity names an element, that atom can be of another element from one member to the next, as the one that binds comes first. Outside metals each face has its own zero, its vacuum level, so a change of binding energy between faces includes that of their potentials, and spectra wouldn't show it as it stands. Members can differ in their site and coverage, and their own records have the known errors."], "members": [{"member": "bare monoclinic ZrO₂(-111)", "note": "2p3/2 of Si in Si(OEt)4, bonded to 4 O, and to O of the surface; counted from free Si(OEt)4's Si bonded to 4 O; its sort is unchecked against measurements", "r²SCAN": 0.53, "HSE06": 0.56, "PBEsol": 0.44}, {"member": "hydroxylated monoclinic ZrO₂(-111), with 4.5 bridging OH per nm²", "note": "2p3/2 of Si in Si(OEt)4, bonded to 4 O, and to O of the surface; counted from free Si(OEt)4's Si bonded to 4 O; its sort is unchecked against measurements", "r²SCAN": 0.15, "HSE06": 0.18, "PBEsol": 0.05}], "agreement": {"margin": 0.1, "all methods": {"on_each_member's_sign": {"agree": 1, "disagree": 0, "too_close_to_tell": 1}, "on_each_pair's_order": {"agree": 1, "disagree": 0}}, "HSE06 against r²SCAN": {"on_each_member's_sign": {"agree": 2, "disagree": 0}, "on_each_pair's_order": {"agree": 1, "disagree": 0}, "mean_difference": 0.03, "mean_absolute_difference_as_percent_of_the_mean_size": 8.8, "mean_absolute_difference_in_changes_between_members_as_percent_of_their_mean_size": 0.0}, "PBEsol against r²SCAN": {"on_each_member's_sign": {"agree": 1, "disagree": 0, "too_close_to_tell": 1}, "on_each_pair's_order": {"agree": 1, "disagree": 0}, "mean_difference": -0.095, "mean_absolute_difference_as_percent_of_the_mean_size": 27.9, "mean_absolute_difference_in_changes_between_members_as_percent_of_their_mean_size": 2.6}}}, {"quantity": "O 1s binding energy from the clean face's vacuum level, in eV", "methods_and_checks": ["Plane-wave PAW DFT in VASP 6.6.1, as the difference of total energies with and without a core hole, corrected on a surface for the hole's periodic images. Each functional takes the same structure, which r²SCAN+rVV10 in our DFT code relaxed, mostly from a learned potential's proposal. Each element's binding energies are tied to one measured line, so the functionals' agreement on their size shows little, and it's their changes between members that test them. The runs have a frozen core, and on our test molecules r²SCAN's 2p shifts of Al, Si, P and S were on average 6 to 7% larger than all-electron PySCF's, by up to 0.6 eV, and some metals' were off by as large a share or more. A small shift whose initial- and final-state parts nearly cancel can be off by a larger one. A member with unlike atoms of an element gives the sort that its note names. Unless the quantity names an element, that atom can be of another element from one member to the next, as the one that binds comes first. Outside metals each face has its own zero, its vacuum level, so a change of binding energy between faces includes that of their potentials, and spectra wouldn't show it as it stands. Members can differ in their site and coverage, and their own records have the known errors."], "members": [{"member": "bare monoclinic ZrO₂(-111)", "note": "1s of O in Si(OEt)4, bonded to C and Si, and to Zr of the surface; its sort is unchecked against measurements", "r²SCAN": 537.57, "HSE06": 537.58, "PBEsol": 537.65}, {"member": "hydroxylated monoclinic ZrO₂(-111), with 4.5 bridging OH per nm²", "note": "1s of O in Si(OEt)4, bonded to C and Si, and to Zr of the surface; its sort is unchecked against measurements", "r²SCAN": 537.14, "HSE06": 537.15, "PBEsol": 537.21}], "agreement": {"margin": 0.1, "all methods": {"on_each_member's_sign": {"agree": 2, "disagree": 0}, "on_each_pair's_order": {"agree": 1, "disagree": 0}}, "HSE06 against r²SCAN": {"on_each_member's_sign": {"agree": 2, "disagree": 0}, "on_each_pair's_order": {"agree": 1, "disagree": 0}, "mean_difference": 0.01, "mean_absolute_difference_as_percent_of_the_mean_size": 0.0, "mean_absolute_difference_in_changes_between_members_as_percent_of_their_mean_size": 0.0}, "PBEsol against r²SCAN": {"on_each_member's_sign": {"agree": 2, "disagree": 0}, "on_each_pair's_order": {"agree": 1, "disagree": 0}, "mean_difference": 0.075, "mean_absolute_difference_as_percent_of_the_mean_size": 0.0, "mean_absolute_difference_in_changes_between_members_as_percent_of_their_mean_size": 2.3}}}, {"quantity": "shift from free Si(OEt)4's O bonded to C and Si, in eV", "methods_and_checks": ["Plane-wave PAW DFT in VASP 6.6.1, as the difference of total energies with and without a core hole, corrected on a surface for the hole's periodic images. Each functional takes the same structure, which r²SCAN+rVV10 in our DFT code relaxed, mostly from a learned potential's proposal. Each element's binding energies are tied to one measured line, so the functionals' agreement on their size shows little, and it's their changes between members that test them. The runs have a frozen core, and on our test molecules r²SCAN's 2p shifts of Al, Si, P and S were on average 6 to 7% larger than all-electron PySCF's, by up to 0.6 eV, and some metals' were off by as large a share or more. A small shift whose initial- and final-state parts nearly cancel can be off by a larger one. A member with unlike atoms of an element gives the sort that its note names. Unless the quantity names an element, that atom can be of another element from one member to the next, as the one that binds comes first. Outside metals each face has its own zero, its vacuum level, so a change of binding energy between faces includes that of their potentials, and spectra wouldn't show it as it stands. Members can differ in their site and coverage, and their own records have the known errors."], "members": [{"member": "bare monoclinic ZrO₂(-111)", "note": "1s of O in Si(OEt)4, bonded to C and Si, and to Zr of the surface; counted from free Si(OEt)4's O bonded to C and Si; its sort is unchecked against measurements", "r²SCAN": 0.01, "HSE06": 0.04, "PBEsol": -0.02}, {"member": "hydroxylated monoclinic ZrO₂(-111), with 4.5 bridging OH per nm²", "note": "1s of O in Si(OEt)4, bonded to C and Si, and to Zr of the surface; counted from free Si(OEt)4's O bonded to C and Si; its sort is unchecked against measurements", "r²SCAN": -0.42, "HSE06": -0.39, "PBEsol": -0.46}], "agreement": {"margin": 0.1, "all methods": {"on_each_member's_sign": {"agree": 1, "disagree": 0, "too_close_to_tell": 1}, "on_each_pair's_order": {"agree": 1, "disagree": 0}}, "HSE06 against r²SCAN": {"on_each_member's_sign": {"agree": 1, "disagree": 0, "too_close_to_tell": 1}, "on_each_pair's_order": {"agree": 1, "disagree": 0}, "mean_difference": 0.03, "mean_absolute_difference_as_percent_of_the_mean_size": 14.0, "mean_absolute_difference_in_changes_between_members_as_percent_of_their_mean_size": 0.0}, "PBEsol against r²SCAN": {"on_each_member's_sign": {"agree": 1, "disagree": 0, "too_close_to_tell": 1}, "on_each_pair's_order": {"agree": 1, "disagree": 0}, "mean_difference": -0.035, "mean_absolute_difference_as_percent_of_the_mean_size": 16.3, "mean_absolute_difference_in_changes_between_members_as_percent_of_their_mean_size": 2.3}}}, {"quantity": "C 1s binding energy from the clean face's vacuum level, in eV", "methods_and_checks": ["Plane-wave PAW DFT in VASP 6.6.1, as the difference of total energies with and without a core hole, corrected on a surface for the hole's periodic images. Each functional takes the same structure, which r²SCAN+rVV10 in our DFT code relaxed, mostly from a learned potential's proposal. Each element's binding energies are tied to one measured line, so the functionals' agreement on their size shows little, and it's their changes between members that test them. The runs have a frozen core, and on our test molecules r²SCAN's 2p shifts of Al, Si, P and S were on average 6 to 7% larger than all-electron PySCF's, by up to 0.6 eV, and some metals' were off by as large a share or more. A small shift whose initial- and final-state parts nearly cancel can be off by a larger one. A member with unlike atoms of an element gives the sort that its note names. Unless the quantity names an element, that atom can be of another element from one member to the next, as the one that binds comes first. Outside metals each face has its own zero, its vacuum level, so a change of binding energy between faces includes that of their potentials, and spectra wouldn't show it as it stands. Members can differ in their site and coverage, and their own records have the known errors."], "members": [{"member": "bare monoclinic ZrO₂(-111)", "note": "1s of C in Si(OEt)4, bonded to 2 H, O and C; its sort is unchecked against measurements", "r²SCAN": 291.67, "HSE06": 291.74, "PBEsol": 291.62}, {"member": "hydroxylated monoclinic ZrO₂(-111), with 4.5 bridging OH per nm²", "note": "1s of C in Si(OEt)4, bonded to 2 H, O and C; its sort is unchecked against measurements", "r²SCAN": 291.42, "HSE06": 291.48, "PBEsol": 291.35}], "agreement": {"margin": 0.1, "all methods": {"on_each_member's_sign": {"agree": 2, "disagree": 0}, "on_each_pair's_order": {"agree": 1, "disagree": 0}}, "HSE06 against r²SCAN": {"on_each_member's_sign": {"agree": 2, "disagree": 0}, "on_each_pair's_order": {"agree": 1, "disagree": 0}, "mean_difference": 0.065, "mean_absolute_difference_as_percent_of_the_mean_size": 0.0, "mean_absolute_difference_in_changes_between_members_as_percent_of_their_mean_size": 4.0}, "PBEsol against r²SCAN": {"on_each_member's_sign": {"agree": 2, "disagree": 0}, "on_each_pair's_order": {"agree": 1, "disagree": 0}, "mean_difference": -0.06, "mean_absolute_difference_as_percent_of_the_mean_size": 0.0, "mean_absolute_difference_in_changes_between_members_as_percent_of_their_mean_size": 8.0}}}, {"quantity": "shift from free Si(OEt)4's C bonded to 2 H, O and C, in eV", "methods_and_checks": ["Plane-wave PAW DFT in VASP 6.6.1, as the difference of total energies with and without a core hole, corrected on a surface for the hole's periodic images. Each functional takes the same structure, which r²SCAN+rVV10 in our DFT code relaxed, mostly from a learned potential's proposal. Each element's binding energies are tied to one measured line, so the functionals' agreement on their size shows little, and it's their changes between members that test them. The runs have a frozen core, and on our test molecules r²SCAN's 2p shifts of Al, Si, P and S were on average 6 to 7% larger than all-electron PySCF's, by up to 0.6 eV, and some metals' were off by as large a share or more. A small shift whose initial- and final-state parts nearly cancel can be off by a larger one. A member with unlike atoms of an element gives the sort that its note names. Unless the quantity names an element, that atom can be of another element from one member to the next, as the one that binds comes first. Outside metals each face has its own zero, its vacuum level, so a change of binding energy between faces includes that of their potentials, and spectra wouldn't show it as it stands. Members can differ in their site and coverage, and their own records have the known errors."], "members": [{"member": "bare monoclinic ZrO₂(-111)", "note": "1s of C in Si(OEt)4, bonded to 2 H, O and C; counted from free Si(OEt)4's C bonded to 2 H, O and C; its sort is unchecked against measurements", "r²SCAN": -0.33, "HSE06": -0.3, "PBEsol": -0.37}, {"member": "hydroxylated monoclinic ZrO₂(-111), with 4.5 bridging OH per nm²", "note": "1s of C in Si(OEt)4, bonded to 2 H, O and C; counted from free Si(OEt)4's C bonded to 2 H, O and C; its sort is unchecked against measurements", "r²SCAN": -0.58, "HSE06": -0.56, "PBEsol": -0.64}], "agreement": {"margin": 0.1, "all methods": {"on_each_member's_sign": {"agree": 2, "disagree": 0}, "on_each_pair's_order": {"agree": 1, "disagree": 0}}, "HSE06 against r²SCAN": {"on_each_member's_sign": {"agree": 2, "disagree": 0}, "on_each_pair's_order": {"agree": 1, "disagree": 0}, "mean_difference": 0.025, "mean_absolute_difference_as_percent_of_the_mean_size": 5.5, "mean_absolute_difference_in_changes_between_members_as_percent_of_their_mean_size": 4.0}, "PBEsol against r²SCAN": {"on_each_member's_sign": {"agree": 2, "disagree": 0}, "on_each_pair's_order": {"agree": 1, "disagree": 0}, "mean_difference": -0.05, "mean_absolute_difference_as_percent_of_the_mean_size": 11.0, "mean_absolute_difference_in_changes_between_members_as_percent_of_their_mean_size": 8.0}}}, {"quantity": "shift from free Si(OEt)4's C bonded to 3 H and C, in eV", "methods_and_checks": ["Plane-wave PAW DFT in VASP 6.6.1, as the difference of total energies with and without a core hole, corrected on a surface for the hole's periodic images. Each functional takes the same structure, which r²SCAN+rVV10 in our DFT code relaxed, mostly from a learned potential's proposal. Each element's binding energies are tied to one measured line, so the functionals' agreement on their size shows little, and it's their changes between members that test them. The runs have a frozen core, and on our test molecules r²SCAN's 2p shifts of Al, Si, P and S were on average 6 to 7% larger than all-electron PySCF's, by up to 0.6 eV, and some metals' were off by as large a share or more. A small shift whose initial- and final-state parts nearly cancel can be off by a larger one. A member with unlike atoms of an element gives the sort that its note names. Unless the quantity names an element, that atom can be of another element from one member to the next, as the one that binds comes first. Outside metals each face has its own zero, its vacuum level, so a change of binding energy between faces includes that of their potentials, and spectra wouldn't show it as it stands. Members can differ in their site and coverage, and their own records have the known errors."], "members": [{"member": "bare monoclinic ZrO₂(-111)", "note": "1s of C in Si(OEt)4, bonded to 3 H and C; counted from free Si(OEt)4's C bonded to 3 H and C; its sort is unchecked against measurements", "r²SCAN": -0.18, "HSE06": -0.16, "PBEsol": -0.23}, {"member": "hydroxylated monoclinic ZrO₂(-111), with 4.5 bridging OH per nm²", "note": "1s of C in Si(OEt)4, bonded to 3 H and C; counted from free Si(OEt)4's C bonded to 3 H and C; its sort is unchecked against measurements", "r²SCAN": -0.46, "HSE06": -0.44, "PBEsol": -0.51}], "agreement": {"margin": 0.1, "all methods": {"on_each_member's_sign": {"agree": 2, "disagree": 0}, "on_each_pair's_order": {"agree": 1, "disagree": 0}}, "HSE06 against r²SCAN": {"on_each_member's_sign": {"agree": 2, "disagree": 0}, "on_each_pair's_order": {"agree": 1, "disagree": 0}, "mean_difference": 0.02, "mean_absolute_difference_as_percent_of_the_mean_size": 6.3, "mean_absolute_difference_in_changes_between_members_as_percent_of_their_mean_size": 0.0}, "PBEsol against r²SCAN": {"on_each_member's_sign": {"agree": 2, "disagree": 0}, "on_each_pair's_order": {"agree": 1, "disagree": 0}, "mean_difference": -0.05, "mean_absolute_difference_as_percent_of_the_mean_size": 15.6, "mean_absolute_difference_in_changes_between_members_as_percent_of_their_mean_size": 0.0}}}, {"quantity": "shift from the substrate's own line, of a surface atom that the species has changed, in eV", "methods_and_checks": ["Plane-wave PAW DFT in VASP 6.6.1, as the difference of total energies with and without a core hole, corrected on a surface for the hole's periodic images. Each functional takes the same structure, which r²SCAN+rVV10 in our DFT code relaxed, mostly from a learned potential's proposal. Each element's binding energies are tied to one measured line, so the functionals' agreement on their size shows little, and it's their changes between members that test them. The runs have a frozen core, and on our test molecules r²SCAN's 2p shifts of Al, Si, P and S were on average 6 to 7% larger than all-electron PySCF's, by up to 0.6 eV, and some metals' were off by as large a share or more. A small shift whose initial- and final-state parts nearly cancel can be off by a larger one. A member with unlike atoms of an element gives the sort that its note names. Unless the quantity names an element, that atom can be of another element from one member to the next, as the one that binds comes first. Outside metals each face has its own zero, its vacuum level, so a change of binding energy between faces includes that of their potentials, and spectra wouldn't show it as it stands. Members can differ in their site and coverage, and their own records have the known errors."], "members": [{"member": "bare monoclinic ZrO₂(-111)", "note": "3d5/2 of surface Zr bonded to 6 O, and to O of the species; its sort is unchecked against measurements", "r²SCAN": 0.17, "HSE06": 0.2, "PBEsol": 0.14}, {"member": "hydroxylated monoclinic ZrO₂(-111), with 4.5 bridging OH per nm²", "note": "3d5/2 of surface Zr bonded to 6 O, and to O of the species; its sort is unchecked against measurements", "r²SCAN": 0.11, "HSE06": 0.13, "PBEsol": 0.1}], "agreement": {"margin": 0.1, "all methods": {"on_each_member's_sign": {"agree": 1, "disagree": 0, "too_close_to_tell": 1}, "on_each_pair's_order": {"agree": 0, "disagree": 0, "too_close_to_tell": 1}}, "HSE06 against r²SCAN": {"on_each_member's_sign": {"agree": 2, "disagree": 0}, "on_each_pair's_order": {"agree": 0, "disagree": 0, "too_close_to_tell": 1}, "mean_difference": 0.025, "mean_absolute_difference_as_percent_of_the_mean_size": 17.9, "mean_absolute_difference_in_changes_between_members_as_percent_of_their_mean_size": null}, "PBEsol against r²SCAN": {"on_each_member's_sign": {"agree": 1, "disagree": 0, "too_close_to_tell": 1}, "on_each_pair's_order": {"agree": 0, "disagree": 0, "too_close_to_tell": 1}, "mean_difference": -0.02, "mean_absolute_difference_as_percent_of_the_mean_size": 14.3, "mean_absolute_difference_in_changes_between_members_as_percent_of_their_mean_size": null}}}]}